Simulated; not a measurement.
{"formula": "YRuIn4", "space_group": "Pmma", "property": "optical response and colour of a metal", "method": {"name": "r²SCAN", "program": "dft", "known_error": "In our tests on 21 metals, its reflectance near 633 nm missed the measured one by 4 percentage points in the median, but by 19 to 28 in copper, TiN and AuAl₂, and in an earlier test by 38 in VN."}, "notes": ["The spectrum is that of independent particles, without local fields or spin–orbit coupling. The free electrons' damping isn't calculated, but taken as 0.1 eV. The transitions between bands are smeared by 0.1 eV, and their lifetimes, which would smooth peaks and dips, are left out.", "A reflectance is a flat surface's at normal incidence, and the colour is that of its mirror reflection in daylight. They and ε are means over polarisations. The film is free-standing and has that mean ε, and the sunlight is AM1.5G. The sphere is far smaller than the wavelength, and a value for a range is a mean over photon energy. The dip is the lowest clear local minimum from 390 to 750 nm, and its place is only rough.", "The lowest plasmon is taken as the first energy at which ε₁ rises through zero with an ε₂ under 2, or under 5 if that zero is sharp. The strongest peak of energy loss can lie far higher. Over 8 eV ε₁ often grazes zero, so the plasmon can be many eV wide, and another zero could have counted. Its energy hasn't been tested against measurement."], "values": {"unscreened_plasma_energy_of_free_electrons_eV": 3.38, "least_unscreened_plasma_energy_over_polarisations_eV": 3.04, "polarisation_of_plasmon_and_onset": "along b", "lowest_plasmon_eV": 12.62, "interband_onset_eV": null, "reflectance_percent": {"450 nm": 50, "550 nm": 55, "633 nm": 58, "650 nm": 58}, "permittivity_at_633_nm": {"ε1": -0.36, "ε2": 26}, "dip_in_reflectance": {"wavelength_nm": 440, "reflectance_percent": 50}, "interband_ε2": {"0.5 eV": 24, "0.75 eV": 22, "1 eV": 25, "1.25 eV": 32, "1.5 eV": 34, "2 eV": 24, "3 eV": 18, "5 eV": 9.0}, "plasmonic_quality_−ε1/ε2_at_633_nm": 0.01, "colour_CIELAB": {"L*": 79, "a*": 0, "b*": 4, "C*": 4}, "sunlight_absorbed_by_an_opaque_piece_percent": 44, "daylight_through_a_10_nm_film_percent": 20, "width_of_hyperbolic_range_eV": 0.0, "absorption_of_a_small_sphere_in_water_um2_per_um3": {"400 to 700 nm": 13, "700 to 1350 nm": 3.6}, "mean_interband_ε2_from_800_to_2500_nm": 27}, "structure": {"cell": {"a": 8.594, "b": 4.305, "c": 7.308}, "sites": [["Y", "2e", 0.25, 0, 0.3988], ["Ru", "2e", 0.25, 0, 0.7975], ["In", "2a", 0, 0, 0], ["In", "2f", 0.25, 0.5, 0.0629], ["In", "4j", 0.0637, 0.5, 0.6833]], "relaxed_in": "r²SCAN", "starting_structure": "a calculated one from the Alexandria database"}, "ground_state": {"method": "r²SCAN", "program": "dft", "energy_above_hull_meV_per_atom": 32, "magnetic_order": "none"}, "notes_on_the_results": {"notes": ["The free electrons' plasma energy is 3.38 eV (3.0 along a, 3.7 along b and 3.4 along c). The plasmon is given for light polarised along b, where the crystal conducts best. That polarisation's ε₁ first rises through zero at 0.72 eV, but with an ε₂ of 24 that is too damped to count as a plasmon. The lowest zero that is sharp, or has little loss, is the plasmon at 12.62 eV.", "Up to 8 eV, the mean ε₂ of the transitions between bands has a local peak of 35 at 1.4 eV. For light polarised along b, the ε₂ of the transitions between bands is already over 1 at 0.3 eV, the lowest energy that is looked at, so no onset is given. A clear window, in which it stays under 1 just above the plasmon, is looked for only where the plasmon lies under 5 eV.", "At 633 nm, by axis, ε is −1.9 + 28i along a, 1.3 + 23i along b and −0.47 + 27i along c. Depending on the polarisation, it reflects 60% along a, 55% along b and 59% along c, a contrast of 5 points.", "The absorption of a small sphere of it in water has no strong, clear peak between 0.5 and 5 eV, but rises to 59 μm² per μm³ by 5 eV. The sphere's plasmon needs ε₁ near −3.5 and a small ε₂.", "From 1.87 eV to 2.85 eV, ε₁ is negative for one polarisation and positive for another, and that is the widest of several such stretches. But to count as hyperbolic it has to be larger in size than ε₂ in both, and no such range is 0.05 eV wide. Within that stretch it comes nearest at 2.34 eV, where ε is −0.42 + 20i along a, 2.3 + 20i along b and −2.9 + 24i along c."]}, "run_times": {"this_property": ["r²SCAN single point with independent-particle optics (12 atoms, 250 k-points, 177 bands, k·p interpolation between the k-points): 2.7 min on 4 vCPUs (AMD EPYC)."]}}